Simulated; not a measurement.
{"step": "Cu(hfac)(vtms)* → Cu(hfac)* + vtms*", "abbreviations": {"vtms": "vinyltrimethylsilane, SiC5H12", "hfac": "hexafluoroacetylacetonate, C5HO2F6"}, "face": "η₂-CuAl(001)", "about": "Part of a network of reactions for the thermal atomic layer deposition of CuAl on itself. The slab was cut from the crystal at rev-vdW-DF2's lattice (a = 12.064, b = 4.085, c = 6.914 Å), and is 11.3 Å thick, with its lowest 70% of atoms held and Al and Cu outermost. That cell is monoclinic, with β = 124.9°. In rev-vdW-DF2 it had the lowest surface energy of 43 endings of 6 low-index faces that aren't polar, each in its smallest cell, at chemical potentials midway between those of the film's equilibria with its two neighbouring solids. In rev-vdW-DF2's tests of this slab with Cl, CO and an adatom, a finer k-mesh than the energies' moved an energy of adsorption by up to 0.02 eV (1.6%), a wider cell (where the site was the same) by 0.01 eV (1.1%), and more held layers by 0.05 eV (3.6%), where the percentages are of those energies' mean size. The film is taken to be this form of the crystal, though it may grow in another, or be amorphous.", "method": "Plane-wave PAW DFT in our DFT code. rev-vdW-DF2 made the structures and vibrations, from starts that learned potentials proposed, and r²SCAN+rVV10, optB88-vdW and RPBE are single points on those structures. optB88-vdW is close kin to rev-vdW-DF2, so their agreement shows little, and RPBE has no dispersion, so it binds large fragments too weakly. A star marks what is adsorbed. Each fragment is alone in its cell on a clean face, where a film that grows is crowded and rough. Energies are electronic, with no zero-point energy unless they say so. The slab is Al72Cu66, with its lowest 96 atoms held, in a cell of 1.48 nm² by 30 Å, with a dipole correction. Its k-mesh is 2×2 shifted for structures and 3×3 shifted for energies, which are extrapolated from a Gaussian smearing of 0.2 eV. Each energy had a search for lower electronic states. rev-vdW-DF2's also tested for a magnet, and the other methods have spin only where it found one. Wavenumbers are with the slab held still, so by the reduced mass the stretch of a bond to one of its atoms is too low, by up to about half where that atom is much the lighter. Reactants and products are each at their lowest found, and apart, from runs that aren't among those timed here. For a metal complex that any cycle doses, a whole silane, H2, O2, O3 and N2O, that is only among the forms in which it lands from the gas. Free molecules and solids were relaxed in rev-vdW-DF2 too, in cells and meshes of their own, and each method has one cutoff for them and the slab. Atoms count as bonded within 1.22 times the sum of their covalent radii plus 0.1 Å, and hollows of different stacking aren't told apart.", "search": "The learned potential PET-MAD began 64 scans, and refined the lowest, which it also tried at 24 other places. Another learned potential climbed from 32 copies of the lowest tops. DFT tried 2 of the lowest paths, and a lower one may exist. Moves between sites and conformers are taken to be faster than the step. One calculator jumped between all these structures, which is the likely cause of any warning on its trajectory's energy.", "known_errors": ["Against 15 barriers of small molecules on Ru, Rh, Ir and NiAl, derived from measurements (three are those of functionals that match molecular beams, one of them RPBE), the mean absolute error was 0.41 eV (46% of the mean size) in rev-vdW-DF2, 0.50 (55%) in r²SCAN+rVV10, 0.35 (39%) in optB88-vdW and 0.16 (18%) in RPBE. On average rev-vdW-DF2 put the 7 from the gas 0.56 eV (77%) too low, the 5 splittings on the surface 0.29 eV (31%) too low and the 3 recombinations 0.28 eV (22%) too high. In rev-vdW-DF2, 29 differences between them of over 0.2 eV (0.87 on average) were 58% off, and 86% had the right sign. So rev-vdW-DF2 missed our pass mark (0.2 eV and 25%, with differences under 50% off and 85% right in sign). RPBE met it. Trends between faces are barely tested. No measured case had a halogen, a precursor or a large ligand, or was on Mo or a silicide.", "In all 26 whole reactions that were checked against tabulated enthalpies (of metal halides, carbonyls and RuO₄), all four methods put the way from the gaseous precursor to the film too far uphill, by a mean 1.6 to 1.9 eV a molecule (47% to 57% of the mean size). Their spread doesn't show this error, and how it's shared among the steps is unknown.", "A random 162 steps were searched again on PET-MAD alone, about three times as hard and from another seed. In rev-vdW-DF2 its top was over 0.1 eV lower (about 14% of a typical barrier) in 24, and that much higher in 11. Only 10 of the lower ones were converged saddles that lead to the products, and those were at most 0.5 eV lower.", "As a test of the program alone, VASP made r²SCAN+rVV10 single points on the same structures for 1099 steps of smaller fragments without spin. Its barriers differed from our DFT code's by a mean 0.004 eV (0.6% of their mean size), and by at most 0.03."], "outcome": "On the lowest proposed path DFT couldn't converge this step's saddle, so the barrier is only an estimate, which may be too high or too low. The top is no stationary point: DFT relaxed it with its reacting coordinates held where PET-MAD's path was highest, and with springs on any other bond within the adsorbate that was about to part. ", "reaction_energy_eV": {"rev-vdW-DF2": -0.63, "r²SCAN+rVV10": -0.49, "optB88-vdW": -0.65, "RPBE": -0.73, "range": "0.24 eV, 38% of their mean size (0.16 eV without RPBE)", "signs": "agree"}, "in_rev-vdW-DF2": {"apart": {"Cu(hfac)(vtms)*": "Cu to 3 Al and 2 Cu; O to 1 Al (×2); C to 1 Al", "Cu(hfac)*": "Cu to 3 Al and 2 Cu; O to 1 Al (×2); C to 1 Al", "vtms*": "C to 1 Al (×2)"}, "at_the_top": {"bonds_to_the_slab_Å": {"Cu1–Cu(s)": [2.46, 2.57], "Cu1–Al(s)": [2.53, 2.6, 2.76], "O20–Al(s)": [1.83], "C24–Al(s)": [2.18], "O25–Al(s)": [1.79]}, "own_bonds_Å": {"C2–C5": 1.34, "C5–Si7": 1.88, "Si7–C8": 1.88, "Si7–C12": 1.88, "Si7–C16": 1.88, "Cu1–O20": 2.08, "O20–C21": 1.37, "C21–C22": 1.35, "C22–C24": 1.48, "C24–O25": 1.42, "C24–C26": 1.53, "C26–F27": 1.36, "C26–F28": 1.37, "C26–F29": 1.36, "C21–C30": 1.51, "C30–F31": 1.36, "C30–F32": 1.35, "C30–F33": 1.37}, "bader_charge_e": -2.36, "bader_charges_e": {"Cu1": 0.07, "C2": -0.07, "C5": -0.7, "Si7": 2.8, "C8": -0.71, "C12": -0.7, "C16": -0.7, "O20": -1.32, "C21": 0.53, "C22": -0.02, "C24": 0.07, "O25": -1.29, "C26": 1.67, "F27": -0.64, "F28": -0.67, "F29": -0.62, "C30": 1.71, "F31": -0.62, "F32": -0.63, "F33": -0.65}, "work_function_eV": {"clean": 4.1, "with_it": 4.5}, "d_band_centre_of_the_bonded_atoms_when_clean_eV": -3.66, "largest_move_of_a_slab_atom_Å": 0.44, "wavenumbers_cm-1": "14i 11 33 35 42 47 50 52 58 61 68 83 96 105 112 118 149 152 154 159 168 183 189 201 203 207 219 232 240 273 305 321 344 346 370 398 459 473 497 508 514 551 571 598 617 649 657 667 677 681 682 722 732 752 782 828 836 841 849 866 941 949 983 995 1006 1025 1047 1065 1098 1137 1167 1212 1235 1242 1243 1249 1320 1380 1387 1397 1398 1406 1411 1416 1588 1622 2784 2911 2942 2973 2978 2989 3001 3002 3012 3014 3019 3069 3100"}}, "notes": ["vtms* is taken as it lands from the gas, with no full bond from its Si to the slab. A form with one may be much lower, and may be the one in which it lands on another face.", "Whatever has over nine atoms other than H is in a wider cell than the rest. Each energy is taken against its own cell's clean slab."], "doubts": ["Some of these results are doubtful; see the notes after them."], "notes_on_the_results": {"doubts": ["On PET-MAD the molecule broke as it landed in 35 of 112 tries, so it probably also has a faster way to split than this one."]}, "run_times": ["a search for a fragment's poses with the learned potential PET-MAD (171 atoms): 3,169 s on 16 vCPUs (AMD EPYC).", "a search for a step's saddles with the learned potential PET-MAD (171 atoms): 9,708 s on 16 vCPUs (Intel Xeon).", "rev-vdW-DF2 search for a saddle and its ends in our DFT code, with the learned potential PET-MAD choosing the steps (171 atoms): 10,029 s on 16 vCPUs (Intel Xeon).", "rev-vdW-DF2 relaxation of a slab in our DFT code (138 atoms): 83 s on 16 vCPUs (AMD EPYC).", "rev-vdW-DF2 single point on a slab in our DFT code, with a search for lower electronic states, 2 runs (138 atoms): 58 to 892 s each on 16 vCPUs (AMD EPYC, Intel Xeon).", "r²SCAN+rVV10 single point on a slab in our DFT code, with a search for lower electronic states, 2 runs (138 to 171 atoms): 311 to 360 s each on 16 vCPUs (AMD EPYC).", "optB88-vdW single point on a slab in our DFT code, with a search for lower electronic states, 2 runs (138 to 171 atoms): 238 to 251 s each on 16 vCPUs (Intel Xeon).", "RPBE single point on a slab in our DFT code, with a search for lower electronic states, 2 runs (138 to 171 atoms): 102 to 166 s each on 16 vCPUs (AMD EPYC, Intel Xeon).", "searches for saddles and their ends with a learned potential, and not DFT (171 atoms): 47 s on one shared H100.", "a run of our DFT code that needed more memory (171 atoms): 940 s on 16 vCPUs (Intel Xeon).", "rev-vdW-DF2 single point on a slab in our DFT code, with a search for lower electronic states (171 atoms): 372 s on 32 vCPUs (AMD EPYC).", "rev-vdW-DF2 force constants of an adsorbate by finite differences in our DFT code, 6 runs (171 atoms): 1,113 to 3,931 s each on 16 vCPUs (AMD EPYC, Intel Xeon)."]}